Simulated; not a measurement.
{"formula": "K5V3Cl12", "space_group": "P-62m", "property": "band gap", "method": {"name": "HSE06, without phonons or spin–orbit coupling", "program": "dft", "known_error": "In our tests HSE06 and r²SCAN disagreed on which magnets are half-metals, as on Co₂MnSi and Co₂FeSi, and we have no test of one spin's gap against measurement."}, "notes": ["HSE06 exaggerates a metal's splitting of the spins, and can make a half-metal of one that really has no such gap, or no moments.", "The calculation keeps the crystal's symmetry, so it could miss a gap that needs orbitals or charges to order, or atoms to pair.", "The remaining notes are on the crystal's structure and ground state.", "r²SCAN+U+rVV10 can choose the wrong magnetic order, or give one to a crystal that really has none."], "caution": "Some of these results are doubtful; see the notes after them.", "structure": {"cell": {"a": 12.415, "c": 3.805}, "sites": [["K", "2c", "1/3", "2/3", 0], ["K", "3f", 0.2834, 0, 0], ["V", "3g", 0.6689, 0, 0.5], ["Cl", "3f", 0.5384, 0, 0], ["Cl", "3f", 0.803, 0, 0], ["Cl", "6k", 0.2145, 0.4411, 0.5]], "relaxed_in": "r²SCAN+U+rVV10 (U = 1 eV on V)", "starting_structure": "a calculated one from the Alexandria database"}, "values": {"band_gap_eV": 0.0, "gap_of_one_spin_eV": 6.21, "sizes_of_the_largest_moments_within_atomic_spheres_μB": {"V": 2.27}}, "ground_state": {"method": "r²SCAN+U+rVV10", "program": "dft", "energy_above_hull_meV_per_atom": 15, "band_gap_eV": 0.0, "magnetic_order": "ferromagnetic", "kind_of_order_is_decided_in_this_method": false}, "notes_on_the_results": {"notes": ["Those differ slightly, which adds to the error of any difference between the runs, and can by itself fail a check.", "It is a half-metal in HSE06: the minority spin has a gap of 6.21 eV, with the Fermi level about 2.7 eV above the gap's lower edge.", "In r²SCAN+U+rVV10 it is a half-metal too.", "The remaining notes are on the crystal's structure and ground state.", "The magnetic order is undecided, since the lowest states are too close to rank with confidence.", "The crystal comes out as a metal with its U, which suits insulators: a U favours moments, and an order of charges or orbitals that would open a gap can be missed."]}, "run_times": {"this_property": ["HSE06 single point with band energies, 2 runs (20 atoms, 63 k-points, bands at 6 k-points, spin-polarised): 2.5 to 3.7 min each on 32 vCPUs (Intel Xeon).", "PBEsol+U single point (20 atoms, 16 k-points, spin-polarised): 30 s on 4 vCPUs (Intel Xeon).", "PBEsol+U search for the lowest filling of the orbitals (20 atoms, 16 k-points, spin-polarised, light settings): 8.1 min on 4 vCPUs (Intel Xeon).", "PBEsol+U single point (20 atoms, 16 k-points, spin-polarised): 53 s on 4 vCPUs (Intel Xeon).", "Together these used 3.9 vCPU-hours."]}}